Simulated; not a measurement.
{"formula": "RbTlAu2Se2", "space_group": "Amm2", "property": "band gap under pressure", "method": {"name": "r²SCAN+rVV10, from cells of slightly less and more volume with the shape and atoms relaxed, at 0 K", "program": "dft", "known_error": "In our tests of r²SCAN on nine mostly stiff crystals without moments, the gap's dE/d ln V was on average 1.0 eV from the measured one and its dE/dP 7 meV per GPa, though a soft crystal's error per GPa can be many times that."}, "notes": ["The slopes leave out spin–orbit coupling, which can change them.", "The remaining notes are on the crystal's structure and ground state.", "The gap in r²SCAN+rVV10 is typically 20 to 30% too narrow, by our tests.", "With spin–orbit coupling a gap in r²SCAN+rVV10 is usually too narrow, so it needn't be nearer the real one than the gap without."], "caution": "Some of these results are doubtful; see the notes after them.", "values": {"gap_slope_with_pressure_meV_per_GPa": null, "gap_slope_with_log_volume_eV": null, "least_direct_gap_slope_with_log_volume_eV": null, "hydrostatic_bulk_modulus_GPa": 18.8}, "structure": {"cell": {"a": 6.565, "b": 6.586, "c": 8.248}, "sites": [["Rb", "2a", 0, 0, 0], ["Tl", "2b", 0.5, 0, 0.293], ["Au", "4c", 0.2552, 0, 0.6193], ["Se", "2a", 0, 0, 0.4049], ["Se", "2b", 0.5, 0, 0.8423]], "relaxed_in": "r²SCAN+rVV10", "starting_structure": "a calculated one from the Open Quantum Materials Database"}, "ground_state": {"method": "r²SCAN+rVV10", "program": "dft", "energy_above_hull_meV_per_atom": 22, "band_gap_eV": 1.3, "band_gap_with_spin_orbit_eV": 1.08, "magnetic_order": "none"}, "notes_on_the_results": {"notes": ["With 2% less and more volume (steps of 0.02 in ln V), and the shape and atoms relaxed, the pressure changes by +0.40 and −0.35 GPa, which is a bulk modulus of 18.8 GPa. Each 1% of volume changes a by 0.49%, b by 0.38% and c by 0.14%.", "The r²SCAN+rVV10 gap changes by +9 meV when squeezed and by 0 meV when stretched. Those make no single slope. The squeezed side alone gives a dE/d ln V of −0.43 eV and the stretched side 0.00, and neither counts as a result.", "The least direct gap changes by +9 meV when squeezed and by 0 meV when stretched. Those make no single slope. The squeezed side alone gives a dE/d ln V of −0.43 eV and the stretched side 0.00, and neither counts as a result."]}, "run_times": {"this_property": ["r²SCAN+rVV10 relaxation in a fixed cell, 8 runs (6 atoms, 192 k-points): from 9 s (1 step) to 19 s (3 steps) on 16 vCPUs (Intel Xeon), summing to 1.9 min.", "r²SCAN+rVV10 single point with band energies, 3 runs (6 atoms, 60 k-points): from 16 s (bands at 44 k-points) to 21 s (bands at 34 k-points) on 4 vCPUs (Intel Xeon), summing to 58 s.", "Together these used 34 vCPU-minutes."]}}